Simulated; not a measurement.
{"formula": "C8H20AlN3", "space_group": "P-1", "property": "Bader charges", "method": {"name": "r²SCAN+rVV10, with Bader's analysis of the density", "program": "our DFT code", "known_error": "In our tests on over 100 crystals, our DFT code's and VASP's mean charges of an element differed by 0.01 e in the median, and by about 0.3 e at most, in perchlorates, where our DFT code's match a calculation with all the electrons."}, "notes": ["Sites are numbered by element in the order of the structure's list, and are given only where an element's atoms differ by 0.05 e or more.", "A Bader charge is not an oxidation state: in a salt it's usually smaller, and in an alloy it also counts how the atoms share the space.", "Our own script averages the atoms' charges, and gives any maximum of the density on a bond between two like atoms of a non-metal or metalloid to those atoms.", "The remaining notes are on the crystal's structure and ground state.", "In a crystal of molecules, the gap in r²SCAN+rVV10 was typically 35 to 45% narrower than by G₀W₀ in our tests."], "structure": {"cell": {"a": 6.503, "b": 8.953, "c": 9.583, "alpha": 78.19, "beta": 73.26, "gamma": 74.94}, "sites": [["N", "2i", 0.0029, 0.4279, 0.3321], ["N", "2i", 0.0352, 0.3064, 0.1126], ["N", "2i", 0.1251, 0.1505, 0.3342], ["H", "2i", 0.0556, 0.8034, 0.2058], ["H", "2i", 0.114, 0.2719, 0.5015], ["H", "2i", 0.1289, 0.0597, 0.8861], ["H", "2i", 0.1876, 0.8036, 0.9296], ["H", "2i", 0.2024, 0.4681, 0.128], ["H", "2i", 0.174, 0.0644, 0.1385], ["H", "2i", 0.2116, 0.5531, 0.4617], ["H", "2i", 0.2274, 0.1511, 0.7083], ["H", "2i", 0.2298, 0.7875, 0.7413], ["H", "2i", 0.2105, 0.9944, 0.5127], ["H", "2i", 0.2431, 0.9083, 0.3553], ["H", "2i", 0.3051, 0.6452, 0.5721], ["H", "2i", 0.3067, 0.6198, 0.8664], ["H", "2i", 0.319, 0.4409, 0.609], ["H", "2i", 0.3204, 0.3057, 0.3359], ["H", "2i", 0.3531, 0.1894, 0.1301], ["H", "2i", 0.4384, 0.0146, 0.3576], ["H", "2i", 0.4346, 0.7916, 0.1175], ["H", "2i", 0.4402, 0.6178, 0.2412], ["H", "2i", 0.5165, 0.387, 0.9469], ["Al", "2i", 0.162, 0.3413, 0.8923], ["C", "2i", 0.0319, 0.4531, 0.1742], ["C", "2i", 0.1087, 0.1713, 0.8136], ["C", "2i", 0.1489, 0.2894, 0.3814], ["C", "2i", 0.1866, 0.7284, 0.8537], ["C", "2i", 0.1843, 0.1697, 0.175], ["C", "2i", 0.2198, 0.5534, 0.574], ["C", "2i", 0.2624, 0.0101, 0.3927], ["C", "2i", 0.4789, 0.3312, 0.8685]], "relaxed_in": "r²SCAN+rVV10", "starting_structure": "a measured one from the Crystallography Open Database"}, "values": {"mean_charges_e": {"N": -1.14, "H": 0.01, "Al": 2.38, "C": 0.11}, "charges_of_unlike_sites_e": {"N1": -1.13, "N2": -1.22, "N3": -1.08, "H1": 0.0, "H2": 0.04, "H3": -0.03, "H4": 0.03, "H5": 0.0, "H6": 0.04, "H7": 0.04, "H8": -0.02, "H9": 0.05, "H10": 0.04, "H11": 0.03, "H12": -0.01, "H13": 0.04, "H14": 0.0, "H15": -0.01, "H16": 0.02, "H17": -0.01, "H18": -0.02, "H19": -0.01, "H20": -0.03, "C1": 0.04, "C2": -0.73, "C3": 0.7, "C4": 0.26, "C5": 0.64, "C6": 0.34, "C7": 0.33, "C8": -0.73}, "mean_basin_volumes_Å3": {"N": 10.4, "H": 6.8, "Al": 4.7, "C": 9.8}}, "ground_state": {"method": "r²SCAN+rVV10", "program": "our DFT code", "energy_above_hull_meV_per_atom": 210, "magnetic_order": "none"}, "notes_on_the_results": {"notes": ["The remaining notes are on the crystal's structure and ground state.", "Its volume ends 5% smaller than in the measured structure from which it began. The calculation leaves out thermal and zero-point expansion."]}, "run_times": {"this_property": ["Our DFT code, r²SCAN+rVV10 single point with Bader charges (64 atoms, 96 k-points): 38 s on 16 vCPUs (Intel Xeon)."]}}